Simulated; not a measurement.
{"material": "monolayer HfSe₂ on HfN(100)", "family": "contacts to monolayer semiconductors", "design": {"channel": "HfSe2", "contact": "HfN", "face": null}, "system": "monolayer HfSe₂ on HfN(100)", "channel": "HfSe₂", "contact": "HfN", "contact_structure": "rock salt", "contact_face": "(100)", "method": "One unstrained sheet on a slab of the contact, relaxed in r²SCAN+rVV10 by our DFT code, with 0.1 eV of Gaussian smearing, from a structure that the learned potential PET-MAD had chosen and relaxed. The free sheet's HSE06 band edges, with spin–orbit shifts from r²SCAN in VASP, are placed by the electrostatic potential at the sheet's innermost atoms. The values are the cells' weighted mean.", "check_against_measurements": {"summary": "Against published spectra of 18 monolayers on clean conductors (such as those of Bruix et al.), hole barriers were 0.20 eV off (root mean square, and 0.64 at worst), and the change from one channel to another 0.13 eV off, while three monolayer transistors' electron barriers (Xing et al. and Liu et al.) were 0.16 to 0.63 eV under the calculated ones. The change from one contact to another is much less sure: in those spectra it was 0.23 eV off, no better than predicting no change (0.20), and in devices, mostly of thicker flakes that were calculated as one sheet, it was 0.34 eV off against 0.42, a gain that rests on one laboratory's series, with only 5 of 14 large calculated changes measured at half their size or more. One more measured contact gave no result, as its relaxation didn't settle. A later comparison, with one spectrum each of MoSSe, WSSe, PtTe₂, phosphorene, arsenene and PbI₂ (such as that of Sakano et al.), was worse: their hole barriers were 0.38 eV off (0.73 for phosphorene), and a change of channel 0.41 eV, against 0.73 for predicting none. Beyond those, only the dichalcogenides of Mo and W, PtSe₂, InSe and GaSe were compared. The other properties, the metallic compounds and most of the other contacts weren't.", "properties": {"electron barrier": {"bar": "missed, with an error of 0.23 eV in a change of contact in spectra, against 0.20 for predicting no change, though it met the bar in devices and, over all the spectra, for a change of channel", "least_change_taken_as_resolved": "0.45 eV"}, "hole barrier": {"bar": "missed, with an error of 0.23 eV in a change of contact in spectra, against 0.20 for predicting no change, though it met the bar in devices and, over all the spectra, for a change of channel", "least_change_taken_as_resolved": "0.45 eV"}}, "failed": {"a barrier's change between two contacts, against spectra": "an error in a change of 0.23 eV, against a bar of 0.40 and 0.20 for predicting no change, though it beat that against devices"}}, "limits": "This is an ideal, clean and static contact to an undoped sheet, unlike a metal that is evaporated straight onto one. The free sheet's edges are moved rigidly, which leaves out the contact's screening of the gap and the mixing of their states. Barriers read from transistors can be far lower. Only pure Fe, Co and Ni have spin, and no charge density wave is looked for, though a contact's free top layer can relax into one. The sheet can shift one thin slab's work function by up to about 0.3 eV.", "caution": "Some of these results are doubtful; see the notes after them.", "definitions": "The electron barrier is the sheet's conduction edge less the Fermi level, and the hole barrier the Fermi level less its valence edge. The spacing is between the two facing planes of atoms. The work of separation parts the two without letting either relax.", "free_sheet": {"structure": "1T", "lattice_A": [3.754, 3.754], "ionisation_energy_eV": 5.908, "electron_affinity_eV": 4.772}, "values": {"electron_barrier_eV": 0.129, "hole_barrier_eV": 1.007, "work_function_of_slab_underside_eV": 2.288, "vacuum_level_change_on_adding_sheet_eV": 2.432, "rigid_work_of_separation_J_per_m2": 1.708, "spacing_between_outer_planes_A": 2.755}, "cells": [{"contact_thickness": "4 planes", "contact_strains": [0.0185, -0.0199], "area_A2": 61.04, "weight": 0.5, "values": {"electron_barrier_eV": 0.128, "hole_barrier_eV": 1.008, "work_function_of_slab_underside_eV": 2.3, "vacuum_level_change_on_adding_sheet_eV": 2.416, "rigid_work_of_separation_J_per_m2": 1.765, "spacing_between_outer_planes_A": 2.747}, "largest_force_eV_per_A": 0.017, "structure_from_learned_potential": {"cell_A": [[-0.0, 6.503, 0.0], [-9.386, -3.251, 0.0], [0.0, 0.0, 26.803]], "symbols": ["Hf", "Se", "Se", "Hf", "Se", "Se", "Hf", "Se", "Se", "Hf", "Se", "Se", "Hf", "Se", "Se", "Hf", "Hf", "Hf", "Hf", "Hf", "Hf", "N", "N", "N", "N", "N", "N", "Hf", "Hf", "Hf", "Hf", "Hf", "Hf", "N", "N", "N", "N", "N", "N", "Hf", "Hf", "Hf", "Hf", "Hf", "Hf", "N", "N", "N", "N", "N", "N", "Hf", "Hf", "Hf", "Hf", "Hf", "Hf", "N", "N", "N", "N", "N", "N"], "positions_A": [[-10.024, 2.172, 18.263], [-10.047, 4.338, 19.803], [-8.196, 3.276, 16.623], [-6.276, 2.179, 18.226], [-6.277, 4.321, 19.795], [-4.362, 3.279, 16.623], [-8.159, 5.416, 18.285], [-8.136, 7.607, 19.791], [-6.276, 6.487, 16.664], [-2.528, 2.172, 18.258], [-2.506, 4.336, 19.803], [-0.602, 3.257, 16.654], [-4.394, 5.417, 18.287], [-4.413, 7.609, 19.79], [-2.564, 6.505, 16.655], [0.03, -0.001, 13.855], [-3.106, 0.0, 13.866], [-6.259, -0.001, 13.871], [-0.023, 3.251, 13.866], [-3.157, 3.251, 13.854], [-6.256, 3.25, 13.834], [-7.819, -1.611, 13.828], [-1.562, 1.625, 13.837], [-4.692, 1.61, 13.832], [-7.82, 1.611, 13.832], [-1.563, 4.877, 13.836], [-4.693, 4.893, 13.828], [-7.822, 1.626, 11.571], [-1.564, 4.877, 11.571], [-4.693, 4.877, 11.571], [-7.822, -1.626, 11.571], [-1.564, 1.626, 11.571], [-4.693, 1.626, 11.571], [-6.257, 3.252, 11.688], [-9.386, -3.252, 11.688], [-3.129, 0.0, 11.688], [-6.257, 0.0, 11.688], [-9.386, 0.0, 11.688], [-3.129, 3.252, 11.688], [-6.257, 0.0, 9.374], [0.0, 3.252, 9.374], [-3.129, 3.252, 9.374], [-6.257, 3.252, 9.374], [0.0, 0.0, 9.374], [-3.129, 0.0, 9.374], [-4.693, 1.626, 9.292], [-7.822, 1.626, 9.292], [-1.564, 4.877, 9.292], [-4.693, -1.626, 9.292], [-7.822, -1.626, 9.292], [-1.564, 1.626, 9.292], [-4.693, 4.877, 7.182], [-7.822, -1.626, 7.182], [-1.564, 1.626, 7.182], [-4.693, 1.626, 7.182], [-7.822, 1.626, 7.182], [-1.564, 4.877, 7.182], [-3.129, 0.0, 7.0], [-6.257, 0.0, 7.0], [0.0, 3.252, 7.0], [-3.129, 3.252, 7.0], [-6.257, 3.252, 7.0], [0.0, 6.503, 7.0]]}, "structure_after_dft": {"cell_A": [[-0.0, 6.503, 0.0], [-9.386, -3.251, 0.0], [0.0, 0.0, 26.803]], "symbols": ["Hf", "Se", "Se", "Hf", "Se", "Se", "Hf", "Se", "Se", "Hf", "Se", "Se", "Hf", "Se", "Se", "Hf", "Hf", "Hf", "Hf", "Hf", "Hf", "N", "N", "N", "N", "N", "N", "Hf", "Hf", "Hf", "Hf", "Hf", "Hf", "N", "N", "N", "N", "N", "N", "Hf", "Hf", "Hf", "Hf", "Hf", "Hf", "N", "N", "N", "N", "N", "N", "Hf", "Hf", "Hf", "Hf", "Hf", "Hf", "N", "N", "N", "N", "N", "N"], "positions_A": [[-10.014, 2.177, 18.199], [-10.054, 4.348, 19.735], [-8.171, 3.292, 16.546], [-6.273, 2.18, 18.16], [-6.282, 4.332, 19.732], [-4.379, 3.293, 16.544], [-8.159, 5.421, 18.23], [-8.143, 7.616, 19.726], [-6.275, 6.49, 16.603], [-2.534, 2.178, 18.197], [-2.51, 4.348, 19.736], [-0.621, 3.263, 16.59], [-4.391, 5.42, 18.23], [-4.419, 7.615, 19.725], [-2.542, 6.513, 16.592], [0.022, 0.003, 13.865], [-3.114, 0.003, 13.865], [-6.257, 0.002, 13.861], [-0.014, 3.254, 13.865], [-3.15, 3.253, 13.865], [-6.257, 3.251, 13.858], [-7.82, -1.601, 13.789], [-1.564, 1.626, 13.796], [-4.694, 1.606, 13.793], [-7.823, 1.606, 13.794], [-1.565, 4.878, 13.797], [-4.693, 4.902, 13.789], [-7.822, 1.626, 11.546], [-1.564, 4.877, 11.546], [-4.693, 4.877, 11.546], [-7.822, -1.626, 11.546], [-1.564, 1.626, 11.546], [-4.693, 1.626, 11.546], [-6.257, 3.252, 11.72], [-9.386, -3.252, 11.72], [-3.129, 0.0, 11.72], [-6.257, 0.0, 11.72], [-9.386, 0.0, 11.72], [-3.129, 3.252, 11.72], [-6.257, 0.0, 9.412], [0.0, 3.252, 9.412], [-3.129, 3.252, 9.412], [-6.257, 3.252, 9.412], [0.0, 0.0, 9.412], [-3.129, 0.0, 9.412], [-4.693, 1.626, 9.267], [-7.822, 1.626, 9.267], [-1.564, 4.877, 9.267], [-4.693, -1.626, 9.267], [-7.822, -1.626, 9.267], [-1.564, 1.626, 9.267], [-4.693, 4.877, 7.198], [-7.822, -1.626, 7.198], [-1.564, 1.626, 7.198], [-4.693, 1.626, 7.198], [-7.822, 1.626, 7.198], [-1.564, 4.877, 7.198], [-3.129, 0.0, 7.041], [-6.257, 0.0, 7.041], [0.0, 3.252, 7.041], [-3.129, 3.252, 7.041], [-6.257, 3.252, 7.041], [0.0, 6.503, 7.041]]}}, {"contact_thickness": "5 planes", "contact_strains": [0.0185, -0.0199], "area_A2": 61.04, "weight": 0.5, "values": {"electron_barrier_eV": 0.13, "hole_barrier_eV": 1.006, "work_function_of_slab_underside_eV": 2.276, "vacuum_level_change_on_adding_sheet_eV": 2.448, "rigid_work_of_separation_J_per_m2": 1.652, "spacing_between_outer_planes_A": 2.763}, "largest_force_eV_per_A": 0.011, "structure_from_learned_potential": {"cell_A": [[-0.0, 6.503, 0.0], [-9.386, -3.251, 0.0], [0.0, 0.0, 29.079]], "symbols": ["Hf", "Se", "Se", "Hf", "Se", "Se", "Hf", "Se", "Se", "Hf", "Se", "Se", "Hf", "Se", "Se", "Hf", "Hf", "Hf", "Hf", "Hf", "Hf", "N", "N", "N", "N", "N", "N", "Hf", "Hf", "Hf", "Hf", "Hf", "Hf", "N", "N", "N", "N", "N", "N", "Hf", "Hf", "Hf", "Hf", "Hf", "Hf", "N", "N", "N", "N", "N", "N", "Hf", "Hf", "Hf", "Hf", "Hf", "Hf", "N", "N", "N", "N", "N", "N", "Hf", "Hf", "Hf", "Hf", "Hf", "Hf", "N", "N", "N", "N", "N", "N"], "positions_A": [[-16.274, -1.079, 20.537], [-16.294, 1.086, 22.079], [-14.445, 0.025, 18.9], [-12.524, -1.072, 20.5], [-12.525, 1.07, 22.071], [-10.607, 0.027, 18.901], [-14.407, 2.164, 20.561], [-14.384, 4.357, 22.065], [-12.525, 3.236, 18.939], [-8.774, -1.079, 20.535], [-8.754, 1.085, 22.079], [-6.849, 0.006, 18.93], [-10.642, 2.165, 20.562], [-10.662, 4.358, 22.065], [-8.814, 3.255, 18.93], [0.025, 0.001, 16.144], [-3.129, -0.0, 16.15], [-6.282, 0.0, 16.144], [-0.031, 3.251, 16.129], [-3.128, 3.251, 16.106], [-6.226, 3.251, 16.13], [-7.82, -1.626, 16.123], [-1.564, 1.61, 16.118], [-4.691, 1.61, 16.118], [-7.821, 1.626, 16.122], [-1.565, 4.894, 16.113], [-4.69, 4.894, 16.114], [-7.822, 1.626, 13.865], [-1.564, 4.877, 13.865], [-4.693, 4.877, 13.865], [-7.822, -1.626, 13.865], [-1.564, 1.626, 13.865], [-4.693, 1.626, 13.865], [-6.257, 3.252, 13.936], [-9.386, -3.252, 13.936], [-3.129, 0.0, 13.936], [-6.257, 0.0, 13.936], [-9.386, 0.0, 13.936], [-3.129, 3.252, 13.936], [-6.257, 0.0, 11.624], [0.0, 3.252, 11.624], [-3.129, 3.252, 11.624], [-6.257, 3.252, 11.624], [0.0, 0.0, 11.624], [-3.129, 0.0, 11.624], [-4.693, 1.626, 11.607], [-7.822, 1.626, 11.607], [-1.564, 4.877, 11.607], [-4.693, -1.626, 11.607], [-7.822, -1.626, 11.607], [-1.564, 1.626, 11.607], [-4.693, 4.877, 9.365], [-7.822, -1.626, 9.365], [-1.564, 1.626, 9.365], [-4.693, 1.626, 9.365], [-7.822, 1.626, 9.365], [-1.564, 4.877, 9.365], [-3.129, 0.0, 9.344], [-6.257, 0.0, 9.344], [0.0, 3.252, 9.344], [-3.129, 3.252, 9.344], [-6.257, 3.252, 9.344], [0.0, 6.503, 9.344], [-3.129, 3.252, 7.2], [-6.257, 3.252, 7.2], [0.0, 0.0, 7.2], [-3.129, 0.0, 7.2], [-6.257, 0.0, 7.2], [0.0, 3.252, 7.2], [-1.564, 4.877, 7.0], [-4.693, 4.877, 7.0], [-7.822, -1.626, 7.0], [-1.564, 1.626, 7.0], [-4.693, 1.626, 7.0], [-7.822, 1.626, 7.0]]}, "structure_after_dft": {"cell_A": [[-0.0, 6.503, 0.0], [-9.386, -3.251, 0.0], [0.0, 0.0, 29.079]], "symbols": ["Hf", "Se", "Se", "Hf", "Se", "Se", "Hf", "Se", "Se", "Hf", "Se", "Se", "Hf", "Se", "Se", "Hf", "Hf", "Hf", "Hf", "Hf", "Hf", "N", "N", "N", "N", "N", "N", "Hf", "Hf", "Hf", "Hf", "Hf", "Hf", "N", "N", "N", "N", "N", "N", "Hf", "Hf", "Hf", "Hf", "Hf", "Hf", "N", "N", "N", "N", "N", "N", "Hf", "Hf", "Hf", "Hf", "Hf", "Hf", "N", "N", "N", "N", "N", "N", "Hf", "Hf", "Hf", "Hf", "Hf", "Hf", "N", "N", "N", "N", "N", "N"], "positions_A": [[-16.267, -1.075, 20.499], [-16.296, 1.094, 22.037], [-14.436, 0.04, 18.856], [-12.523, -1.068, 20.45], [-12.527, 1.075, 22.028], [-10.61, 0.039, 18.855], [-14.406, 2.173, 20.527], [-14.386, 4.363, 22.024], [-12.522, 3.244, 18.9], [-8.778, -1.075, 20.498], [-8.758, 1.093, 22.037], [-6.857, 0.014, 18.894], [-10.64, 2.171, 20.527], [-10.668, 4.363, 22.022], [-8.802, 3.265, 18.894], [0.024, 0.001, 16.133], [-3.129, 0.0, 16.132], [-6.281, 0.001, 16.133], [-0.035, 3.252, 16.122], [-3.128, 3.249, 16.101], [-6.222, 3.251, 16.122], [-7.822, -1.625, 16.112], [-1.564, 1.607, 16.111], [-4.693, 1.607, 16.111], [-7.822, 1.627, 16.112], [-1.565, 4.899, 16.105], [-4.693, 4.899, 16.105], [-7.822, 1.626, 13.875], [-1.564, 4.877, 13.875], [-4.693, 4.877, 13.875], [-7.822, -1.626, 13.875], [-1.564, 1.626, 13.875], [-4.693, 1.626, 13.875], [-6.257, 3.252, 13.906], [-9.386, -3.252, 13.906], [-3.129, 0.0, 13.906], [-6.257, 0.0, 13.906], [-9.386, 0.0, 13.906], [-3.129, 3.252, 13.906], [-6.257, 0.0, 11.615], [0.0, 3.252, 11.615], [-3.129, 3.252, 11.615], [-6.257, 3.252, 11.615], [0.0, 0.0, 11.615], [-3.129, 0.0, 11.615], [-4.693, 1.626, 11.618], [-7.822, 1.626, 11.618], [-1.564, 4.877, 11.618], [-4.693, -1.626, 11.618], [-7.822, -1.626, 11.618], [-1.564, 1.626, 11.618], [-4.693, 4.877, 9.364], [-7.822, -1.626, 9.364], [-1.564, 1.626, 9.364], [-4.693, 1.626, 9.364], [-7.822, 1.626, 9.364], [-1.564, 4.877, 9.364], [-3.129, 0.0, 9.364], [-6.257, 0.0, 9.364], [0.0, 3.252, 9.364], [-3.129, 3.252, 9.364], [-6.257, 3.252, 9.364], [0.0, 6.503, 9.364], [-3.129, 3.252, 7.214], [-6.257, 3.252, 7.214], [0.0, 0.0, 7.214], [-3.129, 0.0, 7.214], [-6.257, 0.0, 7.214], [0.0, 3.252, 7.214], [-1.564, 4.877, 7.029], [-4.693, 4.877, 7.029], [-7.822, -1.626, 7.029], [-1.564, 1.626, 7.029], [-4.693, 1.626, 7.029], [-7.822, 1.626, 7.029]]}}], "notes_on_the_results": {"notes": ["in the slab's own method the sheet's conduction edge lies at −0.04 eV from the Fermi level, so with 0.1 eV of smearing electrons enter that band and hold the Fermi level there; the electron barrier uses HSE06's edge with its spin–orbit shift, which lies at +0.17 eV from that one", "the sheet is chemically bound, by over 1 J/m², so mixed states may lie in its gap, and the barriers only say where the free sheet's edges would lie"]}, "run_times": ["starting structure from the learned potential PET-MAD, 2 runs (63 to 75 atoms): 30 to 46 s each on 16 vCPUs (AMD EPYC).", "r²SCAN+rVV10 relaxation in our DFT code, 2 runs (63 to 75 atoms): 318 to 415 s each on 16 vCPUs (AMD EPYC).", "r²SCAN+rVV10 single point in our DFT code (63 atoms): 200 s on 16 vCPUs (AMD EPYC).", "r²SCAN+rVV10 single points on the whole and its two parts in our DFT code, 2 runs (63 to 75 atoms): 170 to 224 s each on 16 vCPUs (AMD EPYC).", "r²SCAN+rVV10 single point in our DFT code (75 atoms): 163 s on 60 vCPUs (AMD EPYC)."]}